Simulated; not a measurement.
{"formula": "SrGaSbO5", "space_group": "C2/c", "property": "Mössbauer parameters", "of": {"nucleus": "121Sb"}, "method": {"name": "r²SCAN", "program": "dft", "known_error": "In our tests its isomer shifts missed 16 measured ones by 0.5 mm/s on average, and its quadrupole couplings missed 83 measured ones of various elements, three of them Sb's, by 10% in the median."}, "notes": ["The parameters are for atoms at rest. Velocities are for the γ ray of 37.13 keV. The coupling is eQVzz, for the ground level's tabulated quadrupole moment Q of −543 mb (Stone, IAEA, INDC(NDS)-0833, 2021).", "The isomer shift is against InSb, from the density at the nucleus by a straight line that is fitted to the measured shifts of 16 sites. In our tests that line put InSb itself at +0.47 mm/s, and not at zero. How well it ranks similar crystals hasn't been tested.", "Spin–orbit coupling is left out, which can move the gradients at and beside Sb. In our tests it moved some heavy elements' by next to nothing, and Bi's in Bi₂Se₃ by over half.", "The remaining notes are on the crystal's structure and ground state.", "The gap in r²SCAN is typically 20 to 30% too narrow, by our tests."], "values": {"sites": {"Sb": {"isomer_shift_mm_per_s": 8.65, "quadrupole_coupling_mm_per_s": -1.0, "Vzz_1e21_V_per_m2": 2.29, "asymmetry": 0.26, "Vzz_axis": "at 75° to its shortest bond (to O)"}}}, "structure": {"cell": {"a": 6.868, "b": 9.275, "c": 7.376, "beta": 113.97}, "sites": [["Sr", "4e", 0, 0.3346, 0.25], ["Ga", "4e", 0, 0.6893, 0.25], ["Sb", "4a", 0, 0, 0], ["O", "4e", 0, 0.0699, 0.25], ["O", "8f", 0.0993, 0.1987, 0.5994], ["O", "8f", 0.1979, 0.4389, 0.9188]], "relaxed_in": "r²SCAN", "starting_structure": "a calculated one from the Alexandria database"}, "ground_state": {"method": "r²SCAN", "program": "dft", "energy_above_hull_meV_per_atom": 0, "magnetic_order": "none"}, "notes_on_the_results": {"notes": ["By Löwdin's projections, Sb's valence shell holds 0.94 s and 1.73 p electrons, of which the p orbital along the axis of Vzz holds 0.57 electrons, and the two across it 0.58 each on average. These counts move charge from anions to cations, so they compare only between sites with like neighbours, and to about 0.03 electron. In our tests an imbalance of under 0.2 electron followed the gradient poorly. In a few test crystals an s electron was worth about −19 mm/s of shift, and a p electron +1."]}, "run_times": {"this_property": ["r²SCAN single point with electric field gradients (16 atoms, 175 k-points): 6 s on 16 vCPUs (AMD EPYC).", "r²SCAN single point (16 atoms, 175 k-points): 9 s on 16 vCPUs (AMD EPYC).", "Together these used 4.0 vCPU-minutes."]}}